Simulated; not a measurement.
{"formula": "K2SnSeS", "space_group": "P2_1/m", "property": "electric field gradients and quadrupole couplings", "method": {"name": "r²SCAN+rVV10", "program": "dft", "known_error": "In our tests on 74 crystals, 83 quadrupole couplings of various elements lay typically 10% from the measured ones, and within 25% four times in five, though small ones can be far off."}, "notes": ["The gradients are for atoms at rest. Vzz is the tensor's principal value of largest size. A coupling is the size of eQVzz/h, for the isotope's tabulated quadrupole moment Q (Stone, IAEA, INDC(NDS)-0833, 2021). A site's number counts its element's sites in the structure's order.", "Spin–orbit coupling is left out, which can move the gradients at and beside Sn. In our tests it moved some heavy elements' by next to nothing, and Bi's in Bi₂Se₃ by over half.", "The remaining notes are on the crystal's structure and ground state.", "The gap in r²SCAN+rVV10 is typically 20 to 30% too narrow, by our tests."], "values": {"sites": {"K1": {"Vzz_1e21_V_per_m2": -1.38, "asymmetry": 0.69, "Vzz_axis": "at 43° to its shortest bond (to S)", "isotope": "39K", "quadrupole_coupling_size_MHz": 2.01, "highest_NQR_line_MHz": 1.08}, "K2": {"Vzz_1e21_V_per_m2": -2.44, "asymmetry": 0.03, "Vzz_axis": "at 62° to its shortest bond (to S)", "isotope": "39K", "quadrupole_coupling_size_MHz": 3.55, "highest_NQR_line_MHz": 1.78}, "Sn": {"Vzz_1e21_V_per_m2": -19.2, "asymmetry": 0.39}, "Se": {"Vzz_1e21_V_per_m2": -24.5, "asymmetry": 0.62}, "S": {"Vzz_1e21_V_per_m2": 10.3, "asymmetry": 0.2, "isotope": "33S", "quadrupole_coupling_size_MHz": 17.3, "highest_NQR_line_MHz": 8.7}}}, "structure": {"cell": {"a": 7.021, "b": 4.147, "c": 11.632, "beta": 103.78}, "sites": [["K", "2e", 0.1871, 0.25, 0.378], ["K", "2e", 0.7781, 0.25, 0.9998], ["Sn", "2e", 0.3385, 0.25, 0.7651], ["Se", "2e", 0.6987, 0.25, 0.3892], ["S", "2e", 0.015, 0.25, 0.8134]], "relaxed_in": "r²SCAN+rVV10", "starting_structure": "a calculated one from the Alexandria database"}, "ground_state": {"method": "r²SCAN+rVV10", "program": "dft", "energy_above_hull_meV_per_atom": 86, "magnetic_order": "none"}, "run_times": {"this_property": ["r²SCAN+rVV10 single point with electric field gradients (10 atoms, 120 k-points): 10 s on 16 vCPUs (Intel Xeon)."]}}